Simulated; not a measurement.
{"formula": "Li2AgNiF6", "space_group": "P1", "property": "electric field gradients and quadrupole couplings", "method": {"name": "r²SCAN+U (U = 2.4 eV on Ni)", "program": "our DFT code", "known_error": "In our tests on 74 crystals, none a known magnet or with a U, 83 quadrupole couplings lay typically 10% from the measured ones, but small ones can be far off, and in four salts with nearly degenerate d orbitals Fe's Mössbauer splittings were mostly 1.6 to 3 times too large."}, "notes": ["The gradients are for atoms at rest. Vzz is the tensor's principal value of largest size. A coupling is the size of eQVzz/h, for the isotope's tabulated quadrupole moment Q (Stone, IAEA, INDC(NDS)-0833, 2021). A site's number counts its element's sites in the structure's order.", "The gradient at Ni is less sure than the known error says. In our repeats of gradients over 0.3 × 10²¹ V/m² that passed our other checks, our DFT code's and VASP's sizes differed by over a quarter at 17 of 48 sites of Ni and 12 of 44 of Ir, against 4% of all others.", "The gradients are those of the magnetic state, whose order, uneven filling of the orbitals or slight distortion can give a site a gradient or an asymmetry that the structure's symmetry forbids. Where it makes a site's atoms differ, the largest is given. An NQR line leaves out the hyperfine field of that order, which would split it.", "The remaining notes are on the crystal's structure and ground state.", "r²SCAN+U can choose the wrong magnetic order, or give one to a crystal that really has none."], "caution": "The crystal's structure or ground state is in some doubt; see the notes after the results.", "values": {"sites": {"Li1": {"Vzz_1e21_V_per_m2": 0.086, "asymmetry": 0.38, "Vzz_axis": "at 84° to its shortest bond (to F)", "isotope": "7Li", "quadrupole_coupling_size_MHz": 0.083, "highest_NQR_line_MHz": 0.043}, "Li2": {"Vzz_1e21_V_per_m2": 0.143, "asymmetry": 0.16, "Vzz_axis": "at 71° to its shortest bond (to F)", "isotope": "7Li", "quadrupole_coupling_size_MHz": 0.138, "highest_NQR_line_MHz": 0.069}, "Ag": {"Vzz_1e21_V_per_m2": -18.5, "asymmetry": 0.17}, "Ni": {"Vzz_1e21_V_per_m2": -2.1, "asymmetry": 0.2, "isotope": "61Ni", "quadrupole_coupling_size_MHz": 8.24, "highest_NQR_line_MHz": 4.15}, "F1": {"Vzz_1e21_V_per_m2": 6.08, "asymmetry": 0.35}, "F2": {"Vzz_1e21_V_per_m2": 6.67, "asymmetry": 0.34}, "F3": {"Vzz_1e21_V_per_m2": 10.4, "asymmetry": 0.48}, "F4": {"Vzz_1e21_V_per_m2": 11.1, "asymmetry": 0.47}, "F5": {"Vzz_1e21_V_per_m2": 10.1, "asymmetry": 0.5}, "F6": {"Vzz_1e21_V_per_m2": 9.96, "asymmetry": 0.53}}}, "structure": {"cell": {"a": 5.078, "b": 5.272, "c": 5.425, "alpha": 65.27, "beta": 89.72, "gamma": 61.13}, "sites": [["Li", "1a", 0, 0, 0], ["Li", "1a", 0.478, 0.9777, 0.5226], ["Ag", "1a", 0.7149, 0.5459, 0.1436], ["Ni", "1a", 0.208, 0.5513, 0.6262], ["F", "1a", 0.1615, 0.9754, 0.3546], ["F", "1a", 0.2652, 0.1071, 0.8032], ["F", "1a", 0.4375, 0.3913, 0.3718], ["F", "1a", 0.6082, 0.4111, 0.8565], ["F", "1a", 0.8026, 0.7425, 0.3752], ["F", "1a", 0.9498, 0.7339, 0.8617]], "relaxed_in": "r²SCAN+U (U = 2.4 eV on Ni)", "starting_structure": "a calculated one from the Alexandria database"}, "ground_state": {"method": "r²SCAN+U", "program": "our DFT code", "energy_above_hull_meV_per_atom": 40, "magnetic_order": "ferrimagnetic", "kind_of_order_is_decided_in_this_method": false}, "notes_on_the_results": {"notes": ["The remaining notes are on the crystal's structure and ground state.", "The magnetic order is undecided, since the lowest states are too close to rank with confidence.", "The gap depends on the order: in r²SCAN+U and on the same k-points, another state, with opposed spins and no net moment, has a gap that is 0.23 eV wider.", "The crystal has moments on Ag, which has no U, and in our tests on such compounds the gap in r²SCAN+U was typically a third of HSE06's."]}, "run_times": {"this_property": ["Our DFT code, r²SCAN+U single point with electric field gradients (10 atoms, 384 k-points, spin-polarised): 48 s on 16 vCPUs (Intel Xeon)."]}}